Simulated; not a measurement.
{"formula": "Sr2FeVO6", "space_group": "P4/mmm", "property": "electric field gradients and quadrupole couplings", "method": {"name": "r²SCAN+U (U = 2.5 eV on Fe and 1 eV on V)", "program": "dft", "known_error": "In our tests on 74 crystals, none a known magnet or with a U, 83 quadrupole couplings lay typically 10% from the measured ones, but small ones can be far off, and in four salts with nearly degenerate d orbitals Fe's Mössbauer splittings were mostly 1.6 to 3 times too large."}, "notes": ["The gradients are for atoms at rest. Vzz is the tensor's principal value of largest size. A coupling is the size of eQVzz/h, for the isotope's tabulated quadrupole moment Q (Stone, IAEA, INDC(NDS)-0833, 2021). A site's number counts its element's sites in the structure's order.", "The gradients are those of the magnetic state, whose order, uneven filling of the orbitals or slight distortion can give a site a gradient or an asymmetry that the structure's symmetry forbids. Where it makes a site's atoms differ, the largest is given. An NQR line leaves out the hyperfine field of that order, which would split it.", "The remaining notes are on the crystal's structure and ground state.", "r²SCAN+U can choose the wrong magnetic order, or give one to a crystal that really has none."], "caution": "Some of these results are doubtful; see the notes after them.", "values": {"sites": {"Sr": {"Vzz_1e21_V_per_m2": -0.68, "asymmetry": 0.0, "isotope": "87Sr", "quadrupole_coupling_size_MHz": 5.02, "highest_NQR_line_MHz": 0.836}, "Fe": {"Vzz_1e21_V_per_m2": 8.78, "asymmetry": 0.0}, "V": {"Vzz_1e21_V_per_m2": -8.51, "asymmetry": 0.0, "Vzz_axis": "along c (towards a neighbouring O)", "isotope": "51V", "quadrupole_coupling_size_MHz": 10.7, "highest_NQR_line_MHz": 2.29}, "O1": {"Vzz_1e21_V_per_m2": 5.67, "asymmetry": 0.89, "isotope": "17O", "quadrupole_coupling_size_MHz": 3.51, "highest_NQR_line_MHz": 0.944}, "O2": {"Vzz_1e21_V_per_m2": 6.02, "asymmetry": 0.52, "isotope": "17O", "quadrupole_coupling_size_MHz": 3.72, "highest_NQR_line_MHz": 1.07}, "O3": {"Vzz_1e21_V_per_m2": 2.26, "asymmetry": 0.0, "isotope": "17O", "quadrupole_coupling_size_MHz": 1.4, "highest_NQR_line_MHz": 0.419}}}, "structure": {"cell": {"a": 3.863, "c": 7.803}, "sites": [["Sr", "2g", 0, 0, 0.2381], ["Fe", "1c", 0.5, 0.5, 0], ["V", "1d", 0.5, 0.5, 0.5], ["O", "2e", 0, 0.5, 0.5], ["O", "2f", 0, 0.5, 0], ["O", "2h", 0.5, 0.5, 0.2679]], "relaxed_in": "r²SCAN+U (U = 2.5 eV on Fe and 1 eV on V)", "starting_structure": "a calculated one from the Alexandria database"}, "ground_state": {"method": "r²SCAN+U", "program": "dft", "energy_above_hull_meV_per_atom": 96, "magnetic_order": "antiferromagnetic"}, "notes_on_the_results": {"notes": ["By Löwdin's projections, V's d orbitals hold 3.15 electrons, and dxy + dx²−y² − (dxz + dyz)/2 − dz² is −0.05, with z along the axis of Vzz. These counts move charge from anions to cations, so they compare only between sites with like neighbours, and to about 0.03 electron. A positive imbalance makes Vzz more positive, but uneven p orbitals, which aren't counted, often outweigh it.", "At Sr, Fe, O1, O2 and O3, a coarser mesh of k-points may change the gradient by up to a quarter, or by 0.04 × 10²¹ V/m² where it is small.", "Where the asymmetry is near 1, Vzz's sign and axis say little.", "The remaining notes are on the crystal's structure and ground state.", "The electrons with a U may settle in several states, and this is the lowest that a search found in this cell.", "The crystal comes out as a metal with its U, which suits insulators: a U favours moments, and an order of charges or orbitals that would open a gap can be missed."]}, "run_times": {"this_property": ["r²SCAN+U single point with electric field gradients, 2 runs (20 atoms, spin-polarised): 18 s (392 k-points) and 25 s (810 k-points) on 16 vCPUs (AMD EPYC).", "r²SCAN+U single point (20 atoms, 392 k-points, spin-polarised): 21 s on 16 vCPUs (AMD EPYC).", "Together these used 17 vCPU-minutes."]}}